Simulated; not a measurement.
{"formula": "Na6(PF6)F6", "space_group": "P-1", "property": "refractive index and optical absorption", "method": {"name": "r²SCAN by independent particles, moved to HSE06's gap, without excitons, local fields, phonons or spin–orbit coupling", "program": "dft", "known_error": "We have no test on magnets, and in our tests on 54 other crystals with direct gaps over 1.2 eV, it missed the refractive index measured below the gap by 3% on average."}, "notes": ["The onsets share the error of HSE06's gap. We have no test on such magnets, and in our tests on 44 magnetic insulators of 3d metals HSE06 missed the measured gap by 0.7 eV on average.", "The remaining notes are on the crystal's structure and ground state.", "Where the moments lie on non-metals, the gap in r²SCAN can be far narrower than a hybrid functional's.", "r²SCAN can choose the wrong magnetic order, or give one to a crystal that really has none."], "caution": "Some of these results are doubtful; see the notes after them.", "values": {"refractive_index_at_long_wavelengths": 1.48, "electronic_permittivity": 2.19, "refractive_index_at_589_nm": 1.85, "refractive_index_at_589_nm_by_polarisation": {"at 25° from c": 1.32, "at 24° from b": 1.33, "at 42° from a": 2.59}, "birefringence_at_long_wavelengths": 0.47, "birefringence_at_589_nm": 1.273, "abbe_number": null, "onset_of_direct_absorption_at_1_per_μm_eV": 2.22, "onset_above_band_gap_eV": 0.01, "onset_of_direct_absorption_at_10_per_μm_eV": 2.38, "direct_absorption_at_589_nm_per_μm": 0, "efficiency_of_an_ideal_solar_cell_0.5_μm_thick_by_direct_absorption_percent": 14.8}, "structure": {"cell": {"a": 6.263, "b": 6.381, "c": 6.851, "alpha": 98.48, "beta": 106.56, "gamma": 92.28}, "sites": [["Na", "2i", 0.1961, 0.5977, 0.3345], ["Na", "2i", 0.3398, 0.1426, 0.5754], ["Na", "2i", 0.3976, 0.6797, 0.8593], ["P", "1a", 0, 0, 0], ["F", "2i", 0.018, 0.2527, 0.0871], ["F", "2i", 0.0918, 0.9527, 0.2345], ["F", "2i", 0.1324, 0.4328, 0.5934], ["F", "2i", 0.2523, 0.0224, 0.9854], ["F", "2i", 0.4159, 0.8176, 0.5951], ["F", "2i", 0.4463, 0.6214, 0.1751]], "relaxed_in": "r²SCAN", "starting_structure": "a calculated one from the Alexandria database"}, "ground_state": {"method": "r²SCAN", "program": "dft", "energy_above_hull_meV_per_atom": 62, "magnetic_order": "antiferromagnetic", "kind_of_order_is_decided_in_this_method": false}, "notes_on_the_results": {"notes": ["Every transition is moved up by 1.38 eV, which makes the least direct gap 2.20 eV, as in HSE06. That is also its band gap.", "The transition across r²SCAN's least direct gap is forbidden or nearly so: its Kane energy 2|p|²/m is under 0.01 eV. No transition at that point up to 3.0 eV higher has a mean Kane energy of 1 eV.", "Some polarisation reaches 1 per μm at 2.20 eV, and each has done so by 7.84 eV. But they don't all reach it at once until 8.02 eV.", "Up to 9 eV, the mean ε₂, smoothed by 0.1 eV, has peaks of 5.6 at 2.5 eV and 1.2 at 4.6 eV.", "The mean index doesn't rise from 656 nm to 486, where it is 1.68 and 1.42, so it has no Abbe number.", "Sunlight (AM1.5G) offers 10.6 mA/cm² above the band gap of 2.20 eV, of which a film 500 nm thick on a mirror, with no reflection at its front, absorbs 8.5. With only the radiative loss of a perfect absorber with that gap, a film's efficiency would be 14.8%. That is as uncertain as the absorption near the edge.", "The shift exceeds the gap that it corrects, so the strength of the absorption near the edge is uncertain. Where that absorption is strong, the index is uncertain too, even at long wavelengths. In a magnet one shift for all transitions is crude, and those within an ion's own shell, which colour many such crystals, are missing.", "The remaining notes are on the crystal's structure and ground state.", "The crystal's relaxation began in space group R-3 with 19 atoms in the primitive cell, and didn't keep that symmetry.", "The magnetic order is undecided, since the lowest states are too close to rank with confidence.", "Against the structure on which the magnetic orders were first compared, the lowest one's relaxation strains the crystal by up to 10.9% and shifts atoms by up to 0.37 Å.", "Relaxed from the crystal's structure, a start with parallel spins ends as low or lower, so the magnetic order is in doubt."]}, "run_times": {"this_property": ["HSE06 single point with band energies (38 atoms, 18 k-points, bands at 7 k-points, spin-polarised): 82 s on 32 vCPUs (Intel Xeon).", "r²SCAN single point with independent-particle optics (38 atoms, 216 k-points, 255 bands, k·p interpolation between the k-points, spin-polarised): 7.0 min on 16 vCPUs (Intel Xeon).", "r²SCAN single point with independent-particle optics (38 atoms, 216 k-points, 1 k-point for the optics, 49 empty bands, spin-polarised): 2.2 min on 16 vCPUs (Intel Xeon).", "Together these used 3.2 vCPU-hours."]}}